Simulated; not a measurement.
{"formula": "YIn2Ga", "space_group": "P4/mmm", "property": "optical response and colour of a metal", "method": {"name": "r²SCAN", "program": "dft", "known_error": "In our tests on 21 metals, its reflectance near 633 nm missed the measured one by 4 percentage points in the median, but by 19 to 28 in copper, TiN and AuAl₂, and in an earlier test by 38 in VN."}, "notes": ["The spectrum is that of independent particles, without local fields or spin–orbit coupling. The free electrons' damping isn't calculated, but taken as 0.1 eV. The transitions between bands are smeared by 0.1 eV, and their lifetimes, which would smooth peaks and dips, are left out.", "A reflectance is a flat surface's at normal incidence, and the colour is that of its mirror reflection in daylight. They and ε are means over polarisations. The film is free-standing and has that mean ε, and the sunlight is AM1.5G. The sphere is far smaller than the wavelength, and a value for a range is a mean over photon energy.", "The lowest plasmon is taken as the first energy at which ε₁ rises through zero with an ε₂ under 2, or under 5 if that zero is sharp. The strongest peak of energy loss can lie far higher. Over 8 eV ε₁ often grazes zero, so the plasmon can be many eV wide, and another zero could have counted. Its energy hasn't been tested against measurement."], "structure": {"cell": {"a": 4.429, "c": 4.652}, "sites": [["Y", "1a", 0, 0, 0], ["In", "2e", 0, 0.5, 0.5], ["Ga", "1c", 0.5, 0.5, 0]], "relaxed_in": "r²SCAN", "starting_structure": "a calculated one from the Alexandria database"}, "values": {"unscreened_plasma_energy_of_free_electrons_eV": 6.48, "least_unscreened_plasma_energy_over_polarisations_eV": 6.06, "polarisation_of_plasmon_and_onset": "none, as they are those of the mean ε", "lowest_plasmon_eV": 12.7, "interband_onset_eV": null, "reflectance_percent": {"450 nm": 69, "550 nm": 72, "633 nm": 68, "650 nm": 69}, "permittivity_at_633_nm": {"ε1": -13, "ε2": 29}, "interband_ε2": {"0.5 eV": 37, "0.75 eV": 22, "1 eV": 38, "1.25 eV": 37, "1.5 eV": 37, "2 eV": 29, "3 eV": 11, "5 eV": 7.1}, "plasmonic_quality_−ε1/ε2_at_633_nm": 0.44, "colour_CIELAB": {"L*": 87, "a*": -2, "b*": 2, "C*": 3}, "sunlight_absorbed_by_an_opaque_piece_percent": 29, "daylight_through_a_10_nm_film_percent": 15, "width_of_hyperbolic_range_eV": 0.0, "absorption_of_a_small_sphere_in_water_um2_per_um3": {"400 to 700 nm": 12, "700 to 1350 nm": 3.6}, "mean_interband_ε2_from_800_to_2500_nm": 33}, "ground_state": {"method": "r²SCAN", "program": "dft", "energy_above_hull_meV_per_atom": 47, "magnetic_order": "none"}, "notes_on_the_results": {"notes": ["The free electrons' plasma energy is 6.48 eV (6.7 across c and 6.1 along c). With the transitions between bands, the lowest plasmon lies at 12.70 eV, where the mean ε₁ rises through zero and ε₂, with the free electrons' part, is 0.15.", "Up to 8 eV, the mean ε₂ of the transitions between bands has a local peak of 37 at 1.2 eV. It is already over 1 at 0.3 eV, the lowest energy that is looked at, so no onset is given. A clear window, in which it stays under 1 just above the plasmon, is looked for only where the plasmon lies under 5 eV.", "At 633 nm, depending on the polarisation, it reflects 68% across c and 70% along c, a contrast of 3 points by the unrounded values.", "The absorption of a small sphere of it in water has no strong, clear peak between 0.5 and 5 eV, but rises to 74 μm² per μm³ by 5 eV. The sphere's plasmon needs ε₁ near −3.5 and a small ε₂."]}, "run_times": {"this_property": ["r²SCAN single point with independent-particle optics (4 atoms, 640 k-points, 320-point k-mesh for the optics, 58 bands, k·p interpolation between the k-points): 29 s on 4 vCPUs (AMD EPYC)."]}}